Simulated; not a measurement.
{"formula": "Y2ZrAu6", "space_group": "C2/m", "property": "Mössbauer parameters", "of": {"nucleus": "197Au"}, "method": {"name": "r²SCAN", "program": "dft", "known_error": "Those of linear gold(I) were 11 to 38% too small, and those of square-planar gold(III) up to 1.9 mm/s off, most of all where the measured one is near zero."}, "notes": ["Spin–orbit coupling is left out, which can move the gradients at and beside Au. In our tests it moved some heavy elements' by next to nothing, and Bi's in Bi₂Se₃ by over half.", "Where the asymmetry is near 1, the signs and Vzz's axis say little.", "The line was fitted to shifts from −1.47 to +2.45 mm/s, so one outside that range may be further off."], "values": {"sites": {"Au1": {"isomer_shift_mm_per_s": null, "quadrupole_splitting_mm_per_s": -1.02, "Vzz_1e21_V_per_m2": -8.65, "asymmetry": 0.85, "Vzz_axis": "along its bonds to Au and Zr"}, "Au2": {"isomer_shift_mm_per_s": null, "quadrupole_splitting_mm_per_s": -1.59, "Vzz_1e21_V_per_m2": -13.5, "asymmetry": 0.84, "Vzz_axis": "at 36° to its shortest bond (to Au)"}}}, "structure": {"cell": {"a": 5.152, "b": 16.105, "c": 5.129, "beta": 120.1}, "sites": [["Y", "4g", 0, 0.3337, 0], ["Zr", "2c", 0, 0, 0.5], ["Au", "4i", 0.3387, 0, 0.1689], ["Au", "8j", 0.1622, 0.1597, 0.3342]], "relaxed_in": "r²SCAN", "starting_structure": "a calculated one from the Alexandria database"}, "ground_state": {"method": "r²SCAN", "program": "dft", "energy_above_hull_meV_per_atom": 89, "magnetic_order": "none"}, "notes_on_the_results": {"notes": ["The parameters are for atoms at rest. Velocities are for the γ ray of 77.3 keV. The splitting has the sign of eQVzz, for the ground level's tabulated quadrupole moment Q of +547 mb (Stone, IAEA, INDC(NDS)-0833, 2021). A site's number counts its element's sites in the structure's order.", "At Au1 the isomer shift comes out as +4.33 mm/s.", "At Au2 the isomer shift comes out as +5.04 mm/s.", "By Löwdin's projections in the DFT code, Au1's d orbitals hold 9.61 electrons, and dxy + dx²−y² − (dxz + dyz)/2 − dz² is +0.04, with z along the axis of Vzz; Au2's d orbitals hold 9.63 electrons, and dxy + dx²−y² − (dxz + dyz)/2 − dz² is +0.03, with z along the axis of Vzz. These counts move charge from anions to cations, so they compare only between sites with like neighbours, and to about 0.03 electron. A positive imbalance makes Vzz more positive, but uneven p orbitals, which aren't counted, often outweigh it.", "The isomer shift is against a source in Pt, from the density at the nucleus by a straight line that is fitted to the measured shifts of 12 sites. It misses those by nearly a fifth of their range, so the shift isn't given as a value."]}, "run_times": {"this_property": ["r²SCAN single point with electric field gradients (9 atoms, 2,304 k-points): 2.0 min on 16 vCPUs (Intel Xeon).", "r²SCAN single point with electric field gradients on a coarser k-mesh as a check (9 atoms, 1,029 k-points): 89 s on 4 vCPUs (Intel Xeon).", "r²SCAN single point (9 atoms, 480 k-points): 22 s on 16 vCPUs (Intel Xeon).", "Together these used 44 vCPU-minutes."]}}